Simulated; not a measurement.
{"formula": "Ca8IrGa2", "space_group": "C2/m", "property": "Bader charges", "method": {"name": "r²SCAN, with Bader's analysis of the density", "program": "our DFT code", "known_error": "In our tests on over 100 crystals, our DFT code's and VASP's mean charges of an element differed by 0.01 e in the median, and by about 0.3 e at most, in perchlorates, where our DFT code's match a calculation with all the electrons."}, "notes": ["Sites are numbered by element in the order of the structure's list, and are given only where an element's atoms differ by 0.05 e or more.", "A Bader charge is not an oxidation state: in a salt it's usually smaller, and in an alloy it also counts how the atoms share the space.", "Our own script averages the atoms' charges, and gives any maximum of the density on a bond between two like atoms of a non-metal or metalloid to those atoms.", "Electrons between the atoms, as in an electride, count as an atom's unless the density has a maximum there.", "The values leave out spin–orbit coupling."], "values": {"mean_charges_e": {"Ca": 1.18, "Ir": -3.69, "Ga": -2.87}, "charges_of_unlike_sites_e": {"Ca1": 1.14, "Ca2": 1.21, "Ca3": 1.19, "Ca4": 1.18}, "mean_basin_volumes_Å3": {"Ca": 18.2, "Ir": 62.8, "Ga": 57.3}}, "structure": {"cell": {"a": 18.282, "b": 5.236, "c": 7.078, "beta": 107.77}, "sites": [["Ca", "4i", 0.0937, 0, 0.4208], ["Ca", "4i", 0.1553, 0, 0.9548], ["Ca", "4i", 0.2911, 0, 0.6981], ["Ca", "4i", 0.4722, 0, 0.1981], ["Ir", "2a", 0, 0, 0], ["Ga", "4i", 0.3168, 0, 0.2911]], "relaxed_in": "r²SCAN", "starting_structure": "a calculated one from the Alexandria database"}, "ground_state": {"method": "r²SCAN", "program": "our DFT code", "energy_above_hull_meV_per_atom": 46, "magnetic_order": "none"}, "run_times": {"this_property": ["Our DFT code, r²SCAN single point with Bader charges (11 atoms, 315 k-points): 15 s on 16 vCPUs (AMD EPYC)."]}}